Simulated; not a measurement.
{"formula": "Mn3O4", "space_group": "I4_1/amd", "property": "the electronic and static permittivities, Born charges and optical vibrations at Γ", "method": {"name": "the dielectric response, starting from the crystal as relaxed in PBE", "program": "our DFT code", "run_in": "PBE", "as_run": ["Our DFT code calculated the response to a field and the vibrations at Γ by perturbation theory in PBE, for the relaxed crystal, in its magnetic order and averaged over that order's domains."], "by_quantity": ["birefringence: PBE, of the electrons alone, at long wavelengths; in size", "refractive index: PBE, of the electrons alone, at long wavelengths"], "in_general": "Perturbation theory gives the electronic permittivity and, except in most magnets, the Born charges. Where it can't take the ground state's functional, another stands in. Harmonic vibrations give the ions' part. Against measurements, r²SCAN's electronic permittivity was typically 5% off (HSE06's 2%), at worst 31% high or 66% low, and the top frequency 3%. Across 120 crystals, r²SCAN's static permittivity was typically 4% off below 20, and 21% above. Our DFT code gives the electrons' response and force constants. A repeat uses VASP. Our own scripts take slopes where runs give only forces or Berry phases, impose symmetry and sum rules, find the modes, and apply Gonze and Lee's formulas.", "caveats": ["In our tests r²SCAN's ε∞ was 7% above measurement in GaAs, but 29% in Cu₂O, whose band edge has d states."]}, "notes": ["Our DFT code calculated the response to a field and the vibrations at Γ by perturbation theory in PBE, for the relaxed crystal, in its magnetic order and averaged over that order's domains."], "caution": "Some of these results are doubtful; see the notes after them.", "structure": {"origin_choice": 2, "cell": {"a": 5.754, "c": 9.57}, "sites": [["Mn", "4a", 0, 0.75, 0.125], ["Mn", "8d", 0, 0, 0.5], ["O", "16h", 0, 0.026, 0.2546]], "relaxed_in": "PBE", "starting_structure": "a measured one from the Crystallography Open Database"}, "values": {"electronic_permittivity": 8.5, "static_permittivity": 16.1, "refractive_index": 2.916, "birefringence": 0.406, "lowest_optical_vibration_at_Γ_in_cm⁻¹": 111, "highest_vibration_at_Γ_without_the_longitudinal_shift_in_cm⁻¹": 584, "highest_vibration_at_Γ_with_the_longitudinal_shift_in_cm⁻¹": 614}, "notes_on_the_results": {"notes": ["Electronic permittivity ε∞, with the ions held: 9.27 in the plane of a and b and 6.96 along c, with a mean of 8.50. Well below the gap and above the vibrations, the mean gives a refractive index of 2.916, and the birefringence is 0.406, with the lower index for a field along c. In PBE, whose gaps are usually too narrow, the least direct gap is only 0.90 eV, so the index and the figures that follow from it may be too large. In our tests r²SCAN's ε∞ was 7% above measurement in GaAs, but 29% in Cu₂O, whose band edge has d states.", "Born charges in e, as means over directions: Mn1 +2.25, Mn2 +3.08 (principal values +2.08, +2.27 and +4.89), O −2.10 (principal values −2.65, −2.14 and −1.52).", "Static permittivity, with the ions free and the cell held: 15.9 in the plane of a and b and 16.5 along c, with a mean of 16.1. Of the 7.62 that the ions add to the mean, 2.95 comes from the vibration at 459 cm⁻¹ (kinetic energy 67% O and 33% Mn), 2.10 from that at 242 cm⁻¹ (67% O and 33% Mn) and 0.75 from that at 158 cm⁻¹ (92% Mn). The polar vibrations' mean frequency, weighted by what each adds and taken over inverse squares, is 270 cm⁻¹. That leaves out those under 140 cm⁻¹, which together add only 0.09.", "Optical vibrations at Γ, without the longitudinal shift, run from 111 to 584 cm⁻¹, and number 39. The lowest one's kinetic energy is 84% Mn and 16% O, and the highest one's 85% O and 15% Mn. With the field that a long polar wave brings, the highest frequency in any direction is 614 cm⁻¹, and that vibration's kinetic energy is 70% O and 30% Mn."], "on_the_method": {"caveats": ["In PBE, whose gaps are usually too narrow, the least direct gap is only 0.90 eV, so the index and the figures that follow from it may be too large."]}}, "run_times": {"this_calculation": ["Our DFT code, PBE DFPT Γ-point phonons, permittivity and Born charges with their ground state (14 atoms, 144 k-points, 288-point k-mesh for the field's response in a reduced basis, spin-polarised): 9.4 min on 16 vCPUs (AMD EPYC)."]}}